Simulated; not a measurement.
{"formula": "NaLaMgWO6", "space_group": "C2/m", "property": "large polarons", "method": {"name": "r²SCAN, by Fröhlich's model and Feynman's solution of it, from the band masses, the Born charges and the vibrations at Γ", "program": "dft", "known_error": "In our tests on six simple semiconductors and halides, the electrons' coupling lay within 20% of the value that follows from measurements in five (listed by Devreese, arXiv:cond-mat/0004497) and was half of it in CuCl (whose measured phonon we took from memory), and holes, edges of d or f bands and compounds of Pb, Bi or Po weren't tested."}, "notes": ["Spin–orbit coupling is left out. Where an edge is made of the levels of W, other than s levels, it can change that carrier's mass severalfold, and the other values change with the mass.", "Masses are in electron masses, at the polar phonons' energy from each band edge, and α is the Fröhlich coupling. The model leaves out short-range forces, which can trap a carrier whatever its α.", "Here k is in the reciprocal vectors of the cell that is given.", "The remaining notes are on the crystal's structure and ground state.", "In a wide-gap oxide of Ti, V, Nb, Ta, Mo or W, the gap in r²SCAN is typically 0 to 15% below the measured edge of absorption, by our tests."], "caution": "Some of these results are doubtful; see the notes after them.", "values": {"electron_frohlich_coupling": null, "electron_polaron_binding_meV": null, "electron_polaron_mass_m_e": null, "hole_frohlich_coupling": null, "hole_polaron_binding_meV": null, "hole_polaron_mass_m_e": null, "mean_longitudinal_polar_phonon_meV": null}, "structure": {"cell": {"a": 7.768, "b": 7.857, "c": 7.874, "beta": 90.13}, "sites": [["Na", "4g", 0, 0.248, 0], ["La", "4h", 0, 0.2469, 0.5], ["Mg", "4i", 0.252, 0, 0.7547], ["W", "4i", 0.2486, 0, 0.2331], ["O", "4i", 0.0101, 0, 0.2062], ["O", "4i", 0.1969, 0, 0.4941], ["O", "4i", 0.3027, 0, 0.009], ["O", "4i", 0.4902, 0, 0.3083], ["O", "8j", 0.2517, 0.2406, 0.2671]], "relaxed_in": "r²SCAN", "starting_structure": "a measured one from the Crystallography Open Database"}, "ground_state": {"method": "r²SCAN", "program": "dft", "energy_above_hull_meV_per_atom": 0, "magnetic_order": "none"}, "notes_on_the_results": {"notes": ["A vibration at Γ is imaginary, at 53i cm⁻¹, so the crystal would distort. That vibration's kinetic energy is 93% O.", "ε∞ is 4.10. What follows is for the undistorted crystal, and leaves out any vibration that stays imaginary with the long wave's own field. By the others, 1/ε∞ − 1/ε₀, as a mean over directions, is 0.207. The longitudinal polar modes that screen most lie between 21 and 104 meV. One mean stands for them only roughly. Of all this, only ε∞ counts as a value.", "Electrons, at the zone-boundary point k = (0, 0, 0.5): the conductivity mass is 1.6, and α uses ⟨√m⟩² = 2.2. Summed over the polar modes, α is 5.06, and with a mean phonon of 57 meV the length √(ħ/2mω) is 5.6 Å. The polaron is bound by 310 meV, and its mass is 21. With the band's anisotropy, the coupling is taken to add to the polaron's mass as α = 6.88 would in a round band. By direction and band, the masses run from about 1.1 to 29 or more, so one mass stands for them only roughly. The polaron's mass is unsure, since at so strong a coupling it rises steeply with any error in α, and the carrier may trap itself. None of these numbers for the electrons counts as a value, since the crystal would distort.", "Holes, at a point near k = (0, 0.8, 0): the conductivity mass is 3.1, and α uses ⟨√m⟩² = 3.3. Summed over the polar modes, α is 6.22, and with a mean phonon of 57 meV the length √(ħ/2mω) is 4.5 Å. The polaron is bound by 398 meV, and its mass is 43. With the band's anisotropy, the coupling is taken to add to the polaron's mass as α = 6.98 would in a round band. By direction and band, the masses run from about 2.0 to 6.9 or more, so one mass stands for them only roughly. The polaron's binding and mass are unsure, since so strongly coupled a carrier may well trap itself and hop, which a large polaron's model doesn't describe. Another valley at a point near k = (0.14, 0, −0.2), 0.05 eV further from the gap, is left out. None of these numbers for the holes counts as a value, since the crystal would distort."]}, "run_times": {"this_property": ["r²SCAN DFPT Γ-point phonons, permittivity and Born charges with their ground state (20 atoms, 32 k-points, further k-points of its own for the field's response): 2.0 min on 4 vCPUs (Intel Xeon Platinum 8488C).", "r²SCAN single point with band energies, 2 runs (20 atoms, 32 k-points): 16 s (bands at 105 k-points) and 20 s (bands at 196 k-points) on 16 vCPUs.", "r²SCAN single point with band energies, 3 runs (20 atoms, 32 k-points, bands at 11 k-points): 14 to 22 s each on 4 vCPUs (Intel Xeon), summing to 53 s.", "Together these used 21 vCPU-minutes."]}}